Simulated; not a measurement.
{"series": "OH replaced by F, on Si(111), with one OH on each top Si atom", "what_changes": "the coverage", "about": "These values are gathered from the members' own records, and the series may have further members that aren't given here. A pair of members is compared in the methods that have both. The methods disagree on it if two put it in opposite orders, each by more than any stated margin, and it's otherwise too close to tell if one is within that margin. Signs are counted likewise. A percentage is null where the mean size is within the margin. Agreement between methods doesn't show that they're right.", "quantities": [{"quantity": "the mean energy of OH(surface) + HF(g) → F(surface) + H₂O(g), in eV", "methods_and_checks": ["r²SCAN+rVV10, on the lowest structures that a search on learned potentials and DFT's relaxations found. A mean or a change counts from the starting surface. RPBE, rev-vdW-DF2 and HSE06 are single points on the r²SCAN+rVV10 structures and lattice, and of those only rev-vdW-DF2 has dispersion. The cell keeps the untreated lattice, so a modified layer can be strained. Energies have no zero-point, thermal or spin–orbit terms, and none is a barrier. Against measurements, r²SCAN+rVV10 overbound atoms on metals by a mean 12% of their bonds (28% for halogens), where RPBE erred by 5%, and its shifts of levels were off by 38%. Both missed our marks. No binding energy was checked on a semiconductor."], "members": [{"member": "0.9 per nm², or 1/9 for each (1×1) cell of the unreconstructed face", "note": "The added atoms lie on the surface, and break none of its back bonds.", "r²SCAN+rVV10": -0.32, "RPBE": -0.37, "rev-vdW-DF2": -0.3, "HSE06": -0.34}, {"member": "2.6 per nm², or 1/3 for each (1×1) cell of the unreconstructed face", "note": "The added atoms lie on the surface, and break none of its back bonds.", "r²SCAN+rVV10": -0.33, "RPBE": -0.38, "rev-vdW-DF2": -0.3, "HSE06": -0.34}, {"member": "5.2 per nm², or 2/3 for each (1×1) cell of the unreconstructed face", "note": "The added atoms lie on the surface, and break none of its back bonds.", "r²SCAN+rVV10": -0.32, "RPBE": -0.37, "rev-vdW-DF2": -0.29, "HSE06": -0.33}, {"member": "7.8 per nm², or 1 for each (1×1) cell of the unreconstructed face", "note": "The added atoms lie on the surface, and break none of its back bonds.", "r²SCAN+rVV10": -0.3, "RPBE": -0.35, "rev-vdW-DF2": -0.27, "HSE06": -0.31}], "agreement": {"margin": 0.03, "all methods": {"on_each_member's_sign": {"agree": 4, "disagree": 0}, "on_each_pair's_order": {"agree": 0, "disagree": 0, "too_close_to_tell": 6}}, "RPBE against r²SCAN+rVV10": {"on_each_member's_sign": {"agree": 4, "disagree": 0}, "on_each_pair's_order": {"agree": 0, "disagree": 0, "too_close_to_tell": 6}, "mean_difference": -0.05, "mean_absolute_difference_as_percent_of_the_mean_size": 15.7, "mean_absolute_difference_in_changes_between_members_as_percent_of_their_mean_size": null}, "rev-vdW-DF2 against r²SCAN+rVV10": {"on_each_member's_sign": {"agree": 4, "disagree": 0}, "on_each_pair's_order": {"agree": 0, "disagree": 0, "too_close_to_tell": 6}, "mean_difference": 0.0275, "mean_absolute_difference_as_percent_of_the_mean_size": 8.7, "mean_absolute_difference_in_changes_between_members_as_percent_of_their_mean_size": null}, "HSE06 against r²SCAN+rVV10": {"on_each_member's_sign": {"agree": 4, "disagree": 0}, "on_each_pair's_order": {"agree": 0, "disagree": 0, "too_close_to_tell": 6}, "mean_difference": -0.0125, "mean_absolute_difference_as_percent_of_the_mean_size": 3.9, "mean_absolute_difference_in_changes_between_members_as_percent_of_their_mean_size": null}}}, {"quantity": "the rise of the vacuum level over the slab's inside, in eV", "methods_and_checks": ["r²SCAN+rVV10, on the lowest structures that a search on learned potentials and DFT's relaxations found. A mean or a change counts from the starting surface. RPBE, rev-vdW-DF2 and HSE06 are single points on the r²SCAN+rVV10 structures and lattice, and of those only rev-vdW-DF2 has dispersion. The cell keeps the untreated lattice, so a modified layer can be strained. Energies have no zero-point, thermal or spin–orbit terms, and none is a barrier. Against measurements, r²SCAN+rVV10 overbound atoms on metals by a mean 12% of their bonds (28% for halogens), where RPBE erred by 5%, and its shifts of levels were off by 38%. Both missed our marks. No binding energy was checked on a semiconductor."], "members": [{"member": "0.9 per nm², or 1/9 for each (1×1) cell of the unreconstructed face", "r²SCAN+rVV10": 0.21, "RPBE": 0.2, "rev-vdW-DF2": 0.2, "HSE06": 0.21}, {"member": "2.6 per nm², or 1/3 for each (1×1) cell of the unreconstructed face", "r²SCAN+rVV10": 0.61, "RPBE": 0.58, "rev-vdW-DF2": 0.58, "HSE06": 0.62}, {"member": "5.2 per nm², or 2/3 for each (1×1) cell of the unreconstructed face", "r²SCAN+rVV10": 1.34, "RPBE": 1.28, "rev-vdW-DF2": 1.28, "HSE06": 1.36}, {"member": "7.8 per nm², or 1 for each (1×1) cell of the unreconstructed face", "r²SCAN+rVV10": 2.27, "RPBE": 2.19, "rev-vdW-DF2": 2.19, "HSE06": 2.31}], "agreement": {"margin": 0.03, "all methods": {"on_each_member's_sign": {"agree": 4, "disagree": 0}, "on_each_pair's_order": {"agree": 6, "disagree": 0}}, "RPBE against r²SCAN+rVV10": {"on_each_member's_sign": {"agree": 4, "disagree": 0}, "on_each_pair's_order": {"agree": 6, "disagree": 0}, "mean_difference": -0.045, "mean_absolute_difference_as_percent_of_the_mean_size": 4.1, "mean_absolute_difference_in_changes_between_members_as_percent_of_their_mean_size": 3.5}, "rev-vdW-DF2 against r²SCAN+rVV10": {"on_each_member's_sign": {"agree": 4, "disagree": 0}, "on_each_pair's_order": {"agree": 6, "disagree": 0}, "mean_difference": -0.045, "mean_absolute_difference_as_percent_of_the_mean_size": 4.1, "mean_absolute_difference_in_changes_between_members_as_percent_of_their_mean_size": 3.5}, "HSE06 against r²SCAN+rVV10": {"on_each_member's_sign": {"agree": 4, "disagree": 0}, "on_each_pair's_order": {"agree": 6, "disagree": 0}, "mean_difference": 0.0175, "mean_absolute_difference_as_percent_of_the_mean_size": 1.6, "mean_absolute_difference_in_changes_between_members_as_percent_of_their_mean_size": 1.9}}}, {"quantity": "the energy to take off SiF(g), in eV", "methods_and_checks": ["r²SCAN+rVV10. Each value is one local removal from the lowest structure that a search found, with ligands from within 5 Å. What stays behind was only relaxed, so a value is an upper bound, and can jump by several eV between members with the atom that was within reach and how well its hole heals. All the methods share those structures, so their agreement doesn't make such a jump a trend in etching. None has been checked against a measurement. RPBE, rev-vdW-DF2 and HSE06 are single points on the r²SCAN+rVV10 structures and lattice, and of those only rev-vdW-DF2 has dispersion. The cell keeps the untreated lattice, so a modified layer can be strained. Energies have no zero-point, thermal or spin–orbit terms, and none is a barrier."], "members": [{"member": "0.9 per nm², or 1/9 for each (1×1) cell of the unreconstructed face", "note": "Bonds cut: 3 Si–Si. It had 1 of its 1 ligand already. For this product no atom was tried with its neighbours' ligands, which could cost less. Its own record lists a doubt.", "r²SCAN+rVV10": 6.2, "RPBE": 5.09, "rev-vdW-DF2": 5.56, "HSE06": 6.13}, {"member": "2.6 per nm², or 1/3 for each (1×1) cell of the unreconstructed face", "note": "Bonds cut: 3 Si–Si. It had 1 of its 1 ligand already. For this product no atom was tried with its neighbours' ligands, which could cost less. Its own record lists a doubt.", "r²SCAN+rVV10": 6.16, "RPBE": 5.04, "rev-vdW-DF2": 5.51, "HSE06": 6.09}, {"member": "5.2 per nm², or 2/3 for each (1×1) cell of the unreconstructed face", "note": "Bonds cut: 3 Si–Si. It had 1 of its 1 ligand already. For this product no atom was tried with its neighbours' ligands, which could cost less. Its own record lists a doubt.", "r²SCAN+rVV10": 6.12, "RPBE": 4.99, "rev-vdW-DF2": 5.46, "HSE06": 6.05}, {"member": "7.8 per nm², or 1 for each (1×1) cell of the unreconstructed face", "note": "Bonds cut: 3 Si–Si. It had 1 of its 1 ligand already. For this product no atom was tried with its neighbours' ligands, which could cost less. Its own record lists a doubt.", "r²SCAN+rVV10": 6.09, "RPBE": 4.97, "rev-vdW-DF2": 5.43, "HSE06": 6.03}], "agreement": {"margin": 0.03, "all methods": {"on_each_member's_sign": {"agree": 4, "disagree": 0}, "on_each_pair's_order": {"agree": 5, "disagree": 0, "too_close_to_tell": 1}}, "RPBE against r²SCAN+rVV10": {"on_each_member's_sign": {"agree": 4, "disagree": 0}, "on_each_pair's_order": {"agree": 5, "disagree": 0, "too_close_to_tell": 1}, "mean_difference": -1.12, "mean_absolute_difference_as_percent_of_the_mean_size": 18.2, "mean_absolute_difference_in_changes_between_members_as_percent_of_their_mean_size": 16.2}, "rev-vdW-DF2 against r²SCAN+rVV10": {"on_each_member's_sign": {"agree": 4, "disagree": 0}, "on_each_pair's_order": {"agree": 5, "disagree": 0, "too_close_to_tell": 1}, "mean_difference": -0.653, "mean_absolute_difference_as_percent_of_the_mean_size": 10.6, "mean_absolute_difference_in_changes_between_members_as_percent_of_their_mean_size": 18.9}, "HSE06 against r²SCAN+rVV10": {"on_each_member's_sign": {"agree": 4, "disagree": 0}, "on_each_pair's_order": {"agree": 5, "disagree": 0, "too_close_to_tell": 1}, "mean_difference": -0.0675, "mean_absolute_difference_as_percent_of_the_mean_size": 1.1, "mean_absolute_difference_in_changes_between_members_as_percent_of_their_mean_size": 8.1}}}, {"quantity": "the energy to take off SiF₂(g), in eV"}, {"quantity": "the energy to take off SiF₄(g), in eV", "methods_and_checks": ["r²SCAN+rVV10. Each value is one local removal from the lowest structure that a search found, with ligands from within 5 Å. What stays behind was only relaxed, so a value is an upper bound, and can jump by several eV between members with the atom that was within reach and how well its hole heals. All the methods share those structures, so their agreement doesn't make such a jump a trend in etching. None has been checked against a measurement. RPBE, rev-vdW-DF2 and HSE06 are single points on the r²SCAN+rVV10 structures and lattice, and of those only rev-vdW-DF2 has dispersion. The cell keeps the untreated lattice, so a modified layer can be strained. Energies have no zero-point, thermal or spin–orbit terms, and none is a barrier."], "members": [{"member": "5.2 per nm², or 2/3 for each (1×1) cell of the unreconstructed face", "note": "Bonds cut: 3 Si–F and 3 Si–Si. It had 1 of its 4 ligands, and took 3 from other atoms. Its own record lists a doubt.", "r²SCAN+rVV10": 4.95, "RPBE": 4.07, "rev-vdW-DF2": 4.64, "HSE06": 5.02}, {"member": "7.8 per nm², or 1 for each (1×1) cell of the unreconstructed face", "note": "Bonds cut: 3 Si–Si and 3 Si–F. It had 1 of its 4 ligands, and took 3 from other atoms. Its own record lists a doubt.", "r²SCAN+rVV10": 4.76, "RPBE": 3.88, "rev-vdW-DF2": 4.44, "HSE06": 4.84}], "agreement": {"margin": 0.03, "all methods": {"on_each_member's_sign": {"agree": 2, "disagree": 0}, "on_each_pair's_order": {"agree": 1, "disagree": 0}}, "RPBE against r²SCAN+rVV10": {"on_each_member's_sign": {"agree": 2, "disagree": 0}, "on_each_pair's_order": {"agree": 1, "disagree": 0}, "mean_difference": -0.88, "mean_absolute_difference_as_percent_of_the_mean_size": 18.1, "mean_absolute_difference_in_changes_between_members_as_percent_of_their_mean_size": 0.0}, "rev-vdW-DF2 against r²SCAN+rVV10": {"on_each_member's_sign": {"agree": 2, "disagree": 0}, "on_each_pair's_order": {"agree": 1, "disagree": 0}, "mean_difference": -0.315, "mean_absolute_difference_as_percent_of_the_mean_size": 6.5, "mean_absolute_difference_in_changes_between_members_as_percent_of_their_mean_size": 5.3}, "HSE06 against r²SCAN+rVV10": {"on_each_member's_sign": {"agree": 2, "disagree": 0}, "on_each_pair's_order": {"agree": 1, "disagree": 0}, "mean_difference": 0.075, "mean_absolute_difference_as_percent_of_the_mean_size": 1.5, "mean_absolute_difference_in_changes_between_members_as_percent_of_their_mean_size": 5.3}}}]}